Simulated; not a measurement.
{"formula": "YMnRuGe2", "space_group": "I-4m2", "property": "band gap", "method": {"name": "HSE06, without phonons or spin–orbit coupling", "program": "dft", "known_error": "In our tests HSE06 closed several narrow gaps, of up to 0.3 eV, and an optical one of 0.75 eV. A zero can also be false where the real crystal has a lower symmetry."}, "notes": ["The remaining notes are on the crystal's structure and ground state.", "r²SCAN can give a metal moments that are too large, or that the real one lacks, and can choose the wrong order."], "values": {"band_gap_eV": 0.0}, "structure": {"cell": {"a": 4.024, "c": 10.745}, "sites": [["Y", "2a", 0, 0, 0], ["Mn", "2c", 0, 0.5, 0.25], ["Ru", "2d", 0, 0.5, 0.75], ["Ge", "4e", 0, 0, 0.382]], "relaxed_in": "r²SCAN", "starting_structure": "a calculated one from the Alexandria database"}, "ground_state": {"method": "r²SCAN", "program": "dft", "energy_above_hull_meV_per_atom": 0, "band_gap_eV": 0.0, "magnetic_order": "ferromagnetic"}, "notes_on_the_results": {"notes": ["Neither spin has a gap at the Fermi level in HSE06."]}, "run_times": {"this_property": ["HSE06 single point with band energies (5 atoms, 243 k-points, bands at 9 k-points, spin-polarised): 44 s on 16 vCPUs (AMD EPYC).", "HSE06 single point (5 atoms, 243 k-points, spin-polarised): 23 s on 16 vCPUs (AMD EPYC).", "Together these used 18 vCPU-minutes."]}}